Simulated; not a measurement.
{"formula": "La2Pt4GeP3", "space_group": "P-4m2", "property": "Bader charges", "method": {"name": "r²SCAN, with Bader's analysis of the density", "program": "our DFT code", "known_error": "In our tests on over 100 crystals, our DFT code's and VASP's mean charges of an element differed by 0.01 e in the median, and by about 0.3 e at most, in perchlorates, where our DFT code's match a calculation with all the electrons."}, "notes": ["Sites are numbered by element in the order of the structure's list, and are given only where an element's atoms differ by 0.05 e or more.", "A Bader charge is not an oxidation state: in a salt it's usually smaller, and in an alloy it also counts how the atoms share the space.", "Our own script averages the atoms' charges, and gives any maximum of the density on a bond between two like atoms of a non-metal or metalloid to those atoms.", "Electrons between the atoms, as in an electride, count as an atom's unless the density has a maximum there.", "The values leave out spin–orbit coupling."], "structure": {"cell": {"a": 4.332, "c": 9.774}, "sites": [["La", "2g", 0, 0.5, 0.2485], ["Pt", "1a", 0, 0, 0], ["Pt", "1b", 0.5, 0.5, 0], ["Pt", "2g", 0, 0.5, 0.6241], ["Ge", "1c", 0.5, 0.5, 0.5], ["P", "1d", 0, 0, 0.5], ["P", "2g", 0, 0.5, 0.8695]], "relaxed_in": "r²SCAN", "starting_structure": "a calculated one from the Alexandria database"}, "values": {"mean_charges_e": {"La": 1.66, "Pt": -0.74, "Ge": 0.35, "P": -0.24}, "charges_of_unlike_sites_e": {"Pt1": -0.56, "Pt2": -0.55, "Pt3": -0.92}, "mean_basin_volumes_Å3": {"La": 20.1, "Pt": 20.3, "Ge": 14.5, "P": 15.9}}, "ground_state": {"method": "r²SCAN", "program": "our DFT code", "energy_above_hull_meV_per_atom": 93, "magnetic_order": "none"}, "run_times": {"this_property": ["Our DFT code, r²SCAN single point with Bader charges (10 atoms, 486 k-points): 44 s on 4 vCPUs (AMD EPYC)."]}}